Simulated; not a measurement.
{"formula": "NaSr3OsO6", "space_group": "R-3c", "property": "relaxed structure and formation energy", "method": {"name": "r²SCAN", "program": "dft", "known_error": "On oxides and halides in our tests, it missed measured formation enthalpies by 0.07 eV per atom and volumes by 1% on average. Its competing phases and elements may have used any of our builds. Put on one zero, their energies agreed within 0.13 meV per atom in nine of ten, but about one magnetic run in fifty ended in another state."}, "notes": ["A learned potential took the relaxation's first steps, and DFT finished it. No distortion of lower symmetry was looked for, except any that an order of spins or orbitals brings, so the crystal may be unstable against one.", "The values with spin–orbit coupling rest on a further run, with no atom moved and the spins started along c. All the others leave it out.", "The hull is built from a list of measured and predicted phases of these elements, in the same method. Most of those were relaxed by a learned potential and then loosely by DFT, which in a few left the potential's cell as it was.", "In our tests the cohesive energies of 22 transition metals missed by 0.4 eV per atom on average, and a compound carries its elements' errors in proportion.", "The formation energy is relative to bcc Na, fcc Sr (ferromagnetic in r²SCAN, unlike the real metal; the moments lower that metal by about 8 meV per Sr atom), hcp Os and O₂ molecules.", "Our list of phases has no other structure of this formula, so none was compared.", "With spin–orbit coupling a gap in r²SCAN is usually too narrow, so it needn't be nearer the real one than the gap without.", "The magnetic orders were compared without spin–orbit coupling, which is strong on Os, and can change which is lowest.", "r²SCAN can choose the wrong magnetic order, or give one to a crystal that really has none."], "caution": "Some of these results are doubtful; see the notes after them.", "values": {"formation_energy_eV_per_atom": -2.439, "energy_above_hull_meV_per_atom": 0, "cohesive_energy_eV_per_atom": 5.31, "band_gap_eV": 1.54, "gap_is_direct": false, "least_direct_gap_eV": 1.56, "density_g_per_cm3": 6.11, "volume_Å3_per_atom": 14.14, "magnetic_order": "antiferromagnetic", "kind_of_order_is_decided_in_this_method": true, "net_moment_μB_per_formula_unit": 0.0, "formation_energy_with_spin_orbit_eV_per_atom": -2.44, "band_gap_with_spin_orbit_eV": 1.21, "dimensions_of_bonding": 3, "is_polar": false, "nearest_neighbours_Å": {"Os–O": 1.98, "Na–O": 2.37, "Sr–O": 2.53}, "neighbours": {"Na": "6 O at 2.37 Å [distorted NaO₆ trigonal prism]", "Sr": "8 O at 2.53 to 2.80 Å", "Os": "6 O at 1.98 Å [OsO₆ octahedron]", "O": "1 Os at 1.98 Å, 1 Na at 2.37 Å and 4 Sr at 2.53 to 2.80 Å"}, "shortest_distances_of_other_pairs_Å": {"Na–Os": 2.88, "Sr–Os": 3.26, "Na–Sr": 3.44, "Sr–Sr": 3.66}, "lowest_mixture_of_other_formulas": [{"formula": "Sr3OsO6", "space_group": "P-1", "share_of_atoms": 0.505, "formation_energy_eV_per_atom": -2.449, "structure_is_by_analogy": true}, {"formula": "SrO", "space_group": "Fm-3m", "share_of_atoms": 0.242, "formation_energy_eV_per_atom": -2.976, "structure_is_from": "the Materials Project"}, {"formula": "Na3OsO4", "space_group": "P2/c", "share_of_atoms": 0.242, "formation_energy_eV_per_atom": -1.6, "structure_is_by_analogy": true}, {"formula": "Os", "share_of_atoms": 0.01}], "energy_above_that_mixture_meV_per_atom": -93}, "structure": {"cell": {"a": 9.663, "c": 11.538}, "sites": [["Na", "6a", 0, 0, 0.25], ["Sr", "18e", 0.3564, 0, 0.25], ["Os", "6b", 0, 0, 0], ["O", "36f", 0.023, 0.1776, 0.4003]], "relaxed_in": "r²SCAN", "before_relaxation": {"source": "a guess, made by putting other elements into another crystal's structure, and relaxing or resizing it with learned potentials", "space_group": "R-3c", "cell": {"a": 9.64, "c": 11.507}, "sites": [["Na", "6a", 0, 0, 0.25], ["Sr", "18e", 0.356, 0, 0.25], ["Os", "6b", 0, 0, 0], ["O", "36f", 0.022, 0.1767, 0.4003]]}}, "notes_on_the_results": {"notes": ["Through its 6 O, Na shares faces with 2 Os, edges with 9 Sr, and corners with 6 Sr. Through its 8 O, Sr shares faces with 4 Sr and 2 Os, edges with 3 Na and 4 Sr, and corners with 2 Na, 4 Sr and 2 Os. Through its 6 O, Os shares faces with 2 Na and 6 Sr, and corners with 6 Sr.", "The relaxed crystal is itself among the listed phases, one built by analogy with a form of NaSr₃RuO₆.", "The band gap is indirect, from the zone-boundary point k = (0, 1, 0.5) to the zone-boundary point k = (0.5, 0, 0.5). The least direct gap lies at the zone-boundary point k = (0.5, 0, 0.5). Here k is in the reciprocal axes of the conventional cell.", "Without a U, the gap in r²SCAN of a compound with moments on an open d shell can be several times too narrow."]}, "run_times": {"relaxation_and_ground_state": ["The learned potential PET-MAD, first guess at the structure, which DFT may not use (22 atoms): 13 s on 4 vCPUs (AMD EPYC).", "r²SCAN single point, 4 runs (22 atoms, 32 k-points): from 8 s (light settings) to 15 s (spin-polarised) on 4 vCPUs (AMD EPYC), summing to 45 s.", "r²SCAN single point, 6 runs (spin-polarised): from 9 s to 14 s (both of those: 44 atoms, 16 k-points, light settings) on 16 vCPUs (AMD EPYC), summing to 71 s.", "r²SCAN relaxation (22 atoms, 32 k-points, spin-polarised, 5 steps): 10 s on 16 vCPUs (AMD EPYC).", "r²SCAN single point with band energies, 4 runs (22 atoms, spin-polarised): from 15 s (3×3×3 k-mesh, bands at 12 k-points) to 21 s (128 k-points, bands at 55 k-points) on 16 vCPUs, summing to 72 s.", "r²SCAN+SOC single point with band energies, 2 runs (22 atoms, 3×3×3 k-mesh): 16 s (bands at 12 k-points) and 16 s (with a search for the band edges over many further k-points) on 16 vCPUs (AMD EPYC).", "Together these used 53 vCPU-minutes."]}}